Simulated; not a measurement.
{"formula": "LaScAs2", "space_group": "R-3m", "property": "plasma frequency and Fermi velocity", "method": {"name": "r²SCAN", "program": "The DFT code and BoltzTraP2 26.3.1", "known_error": "In our tests on 28 metals, its plasma frequencies missed the measured ones by 13% in the median and were mostly too high, most of all in the magnets Fe and FeSn, at 1.7 and 2.6 times the measured."}, "notes": ["BoltzTraP2 interpolated the bands from 213 irreducible k-points. The sums over the Fermi surface are at 300 K, without spin–orbit coupling. The plasma frequency is Drude's, unscreened. All electrons are taken to have one mean free path λ, which isn't calculated. Correlations that make electrons heavier are left out."], "values": {"plasma_frequency_eV": 1.5, "rms_fermi_velocity_1e5_m_per_s": 4.98, "resistivity_times_mean_free_path_1e-16_ohm_m2": 110, "lowest_plasma_frequency_eV": 1.48, "highest_plasma_frequency_eV": 1.55, "resistivity_times_mean_free_path_along_best_axis_1e-16_ohm_m2": 105, "resistivity_times_mean_free_path_along_worst_axis_1e-16_ohm_m2": 113}, "structure": {"cell": {"a": 4.142, "c": 20.149}, "sites": [["La", "3a", 0, 0, 0], ["Sc", "3b", 0, 0, 0.5], ["As", "6c", 0, 0, 0.2405]], "relaxed_in": "r²SCAN", "starting_structure": "a calculated one from the Alexandria database"}, "ground_state": {"method": "r²SCAN", "program": "dft", "energy_above_hull_meV_per_atom": 56, "magnetic_order": "none"}, "notes_on_the_results": {"notes": ["The plasma frequency is 1.48 eV in the ab plane and 1.55 along c, with a root mean square of 1.50. On their own k-mesh, these sums have 0.087 states per eV and atom at the Fermi level.", "The resistivity times λ is 113 × 10⁻¹⁶ Ω m² in the ab plane and 105 along c, with a harmonic mean of 110."]}, "run_times": {"this_property": ["r²SCAN single point with band energies, 3 runs (4 atoms, 500 k-points): from 8 s (bands at 98 k-points) to 16 s (bands at 213 k-points) on 4 vCPUs (AMD EPYC), summing to 39 s.", "BoltzTraP2, band interpolation and Boltzmann transport, 2 runs (4 atoms, 4 bands): 4 s (213 irreducible k-points) and 5 s (98 irreducible k-points) on 4 vCPUs (Intel Xeon).", "Together these used 3.2 vCPU-minutes."]}}